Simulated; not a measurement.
{"formula": "LaIr3AuB", "space_group": "P6/mmm", "property": "Mössbauer parameters", "of": {"nucleus": "193Ir"}, "method": {"name": "r²SCAN", "program": "dft", "known_error": "These runs use's own PAW data, which differ from the ground state's."}, "notes": ["Spin–orbit coupling is left out, which can move the gradients at and beside Ir and Au. In our tests it moved some heavy elements' by next to nothing, and Bi's in Bi₂Se₃ by over half."], "structure": {"cell": {"a": 5.516, "c": 7.511}, "sites": [["La", "1a", 0, 0, 0], ["La", "1b", 0, 0, 0.5], ["Ir", "6i", 0.5, 0, 0.3039], ["Au", "2c", "1/3", "2/3", 0], ["B", "2d", "1/3", "2/3", 0.5]], "relaxed_in": "r²SCAN", "starting_structure": "a calculated one, made by putting other elements into a structure from the Materials Project or the Crystallography Open Database and relaxing it with the learned potential PET-OMat"}, "values": {"sites": {"Ir": {"isomer_shift_mm_per_s": -0.01, "quadrupole_splitting_mm_per_s": -4.03, "Vzz_1e21_V_per_m2": -24.2, "asymmetry": 0.72, "Vzz_axis": "at right angles to c"}}}, "ground_state": {"method": "r²SCAN", "program": "dft", "energy_above_hull_meV_per_atom": 21, "magnetic_order": "none"}, "notes_on_the_results": {"notes": ["The parameters are for atoms at rest. Velocities are for the γ ray of 73 keV. The splitting has the sign of eQVzz, for the ground level's tabulated quadrupole moment Q of +751 mb (Stone, IAEA, INDC(NDS)-0833, 2021).", "By Löwdin's projections in the DFT code, Ir's d orbitals hold 7.98 electrons, and dxy + dx²−y² − (dxz + dyz)/2 − dz² is +0.24, with z along the axis of Vzz. These counts move charge from anions to cations, so they compare only between sites with like neighbours, and to about 0.03 electron. A positive imbalance makes Vzz more positive, but uneven p orbitals, which aren't counted, often outweigh it.", "The isomer shift is against Ir metal, from the density at the nucleus by a straight line that is fitted to the measured shifts of 7 sites. So few sites make the known error itself unsure, and five of them are complex ions, which we calculated in salts of our own choice."]}, "run_times": {"this_property": ["r²SCAN single point with electric field gradients (12 atoms, 1,296 k-points): 1.8 min on 4 vCPUs (Intel Xeon).", "r²SCAN single point with electric field gradients on a coarser k-mesh as a check (12 atoms, 567 k-points): 25 s on 4 vCPUs (Intel Xeon).", "r²SCAN single point (12 atoms, 567 k-points): 28 s on 4 vCPUs (AMD EPYC).", "Together these used 11 vCPU-minutes."]}}